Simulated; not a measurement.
{"formula": "Se", "space_group": "P3_121", "property": "electric field gradients and quadrupole couplings", "method": {"name": "r²SCAN+rVV10", "program": "dft", "known_error": "In our tests on 74 crystals, 83 quadrupole couplings of various elements lay typically 10% from the measured ones, and within 25% four times in five, though small ones can be far off."}, "notes": ["The gradients are for atoms at rest. Vzz is the tensor's principal value of largest size."], "caution": "The crystal's structure or ground state is in some doubt; see the notes after the results.", "values": {"sites": {"Se": {"Vzz_1e21_V_per_m2": -54.0, "asymmetry": 0.35, "Vzz_axis": "at 89° to its shortest bond (to Se)"}}}, "structure": {"cell": {"a": 4.299, "c": 5.036}, "sites": [["Se", "3a", 0.2282, 0, "1/3"]], "relaxed_in": "r²SCAN+rVV10", "starting_structure": "a measured one from the Crystallography Open Database"}, "ground_state": {"method": "r²SCAN+rVV10", "program": "dft", "energy_above_hull_meV_per_atom": 0, "magnetic_order": "none"}, "notes_on_the_results": {"notes": ["By Löwdin's projections, Se's p orbital along the axis of Vzz holds 1.79 electrons, and the two across it 1.13 each on average. These counts move charge from anions to cations, so they compare only between sites with like neighbours, and to about 0.03 electron. They can explain a change of tens of percent in a gradient, but no smaller one.", "The remaining notes are on the crystal's structure and ground state.", "At its size, the gap in r²SCAN+rVV10 is typically 20 to 40% too narrow, by our tests, and can be under half the real one."]}, "run_times": {"this_property": ["r²SCAN+rVV10 single point with electric field gradients (3 atoms, 486 k-points): 4 s on 4 vCPUs (AMD EPYC).", "r²SCAN+rVV10 single point (3 atoms, 486 k-points): 4 s on 4 vCPUs (AMD EPYC).", "Together these used 32 vCPU-seconds."]}}